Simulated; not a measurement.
{"formula": "BiOCl", "space_group": "P4/nmm", "property": "the electronic and static permittivities, Born charges and optical vibrations at Γ", "method": {"name": "the dielectric response, starting from the crystal as relaxed in r²SCAN+rVV10", "program": "our DFT code", "run_in": "r²SCAN+rVV10", "as_run": ["Our DFT code calculated the response to a field by perturbation theory in r²SCAN, and the vibrations at Γ from displacements in r²SCAN+rVV10, for the relaxed crystal."], "by_quantity": ["birefringence: r²SCAN, of the electrons alone, at long wavelengths; in size", "electronic permittivity: r²SCAN", "refractive index: r²SCAN, of the electrons alone, at long wavelengths"], "in_general": "Perturbation theory gives the electronic permittivity and, except in most magnets, the Born charges. Where it can't take the ground state's functional, another stands in. Harmonic vibrations give the ions' part. Against measurements, r²SCAN's electronic permittivity was typically 5% off (HSE06's 2%), at worst 31% high or 66% low, and the top frequency 3%. Across 120 crystals, r²SCAN's static permittivity was typically 4% off below 20, and 21% above. Our DFT code gives the electrons' response and force constants. A repeat uses VASP. Our own scripts take slopes where runs give only forces or Berry phases, impose symmetry and sum rules, find the modes, and apply Gonze and Lee's formulas."}, "notes": ["Our DFT code calculated the response to a field by perturbation theory in r²SCAN, and the vibrations at Γ from displacements in r²SCAN+rVV10, for the relaxed crystal."], "values": {"electronic_permittivity": "5.58 (in r²SCAN)", "static_permittivity": 41.2, "refractive_index": "2.363 (in r²SCAN)", "birefringence": "0.283 (in r²SCAN)", "lowest_optical_vibration_at_Γ_in_cm⁻¹": 70, "highest_vibration_at_Γ_without_the_longitudinal_shift_in_cm⁻¹": 487, "highest_vibration_at_Γ_with_the_longitudinal_shift_in_cm⁻¹": 542}, "structure": {"origin_choice": 2, "cell": {"a": 3.887, "c": 7.377}, "sites": [["Bi", "2c", 0.25, 0.25, 0.17], ["O", "2a", 0.75, 0.25, 0], ["Cl", "2c", 0.25, 0.25, 0.6492]], "relaxed_in": "r²SCAN+rVV10", "starting_structure": "a measured one from the Crystallography Open Database"}, "notes_on_the_results": {"notes": ["Electronic permittivity ε∞, with the ions held: 6.02 in the plane of a and b and 4.71 along c, with a mean of 5.58. Well below the gap and above the vibrations, the mean gives a refractive index of 2.363, and the birefringence is 0.283, with the lower index for a field along c.", "Born charges in e, as means over directions: Bi +4.79 (principal values +3.53, +5.41 and +5.41), O −2.93 (principal values −3.33, −3.33 and −2.12), Cl −1.86 (principal values −2.08, −2.08 and −1.42).", "Static permittivity, with the ions free and the cell held: 55.9 in the plane of a and b and 11.6 along c, with a mean of 41.2. Of the 35.6 that the ions add to the mean, 29.3 comes from the vibration at 88 cm⁻¹ (kinetic energy 79% Cl and 17% Bi) and 3.94 from that at 291 cm⁻¹ (90% O). The polar vibrations' mean frequency, weighted by what each adds and taken over inverse squares, is 95 cm⁻¹.", "Optical vibrations at Γ, without the longitudinal shift, in cm⁻¹: 70 (×2), 88* (×2), 135*, 149, 151 (×2), 203, 291* (×2), 404, 452 (×2), 487*. Those marked * are infrared-active. The lowest one's kinetic energy is 100% Bi, and the highest one's 93% O. With the field that a long polar wave brings, the highest frequency in any direction is 542 cm⁻¹."]}, "run_times": {"this_calculation": ["Our DFT code, r²SCAN+rVV10 finite-difference Γ-point phonons with their ground state (6 atoms, 72 k-points): 63 s on 4 vCPUs (AMD EPYC).", "Our DFT code, r²SCAN DFPT permittivity and Born charges with their ground state (6 atoms, 72 k-points, 144-point k-mesh for the field's response in a reduced basis): 78 s on 4 vCPUs (AMD EPYC).", "Together these used 9.4 vCPU-minutes."]}}